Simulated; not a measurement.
{"title": "On β-PbF₂(111), one Pb atom takes 2 NMe₂ in exchange for the surface's halide", "sort": "ligand exchange", "process": "A model of a step in thermal atomic layer etching. Materials and reagents are varied systematically, so this pair needn't be a known or workable etch.", "surface": "β-PbF₂(111). The reacting atom is one of the top Pb atoms, chosen for its low coordination. It starts with 7 F as neighbours, of which no F is terminal.", "notation": "Each energy is that of its equation's right side less the left, so it's negative where energy is released. What isn't in square brackets is a gas. NMe₂ is dimethylamide.", "series": [{"series": "On fluorides and fluorinated surfaces, a metal atom takes 2 NMe₂ in exchange for the surface's halide", "what_changes": "the surface", "here": "β-PbF₂(111)"}, {"series": "On the (111) face of a fluorite difluoride, a metal atom takes 2 NMe₂ in exchange for the surface's halide", "what_changes": "the compound", "here": "PbF₂"}, {"series": "On β-PbF₂(111), one Pb atom takes 2 of an anionic ligand in exchange for the surface's halide", "what_changes": "the ligand", "here": "NMe₂"}, {"series": "On β-PbF₂(111), one Pb atom takes one NMe₂ after another", "what_changes": "their number", "here": 2}, {"series": "On fluorides and fluorinated surfaces, a metal atom takes as many NMe₂ as its valence", "what_changes": "the surface", "here": "β-PbF₂(111)"}], "method": {"slab": "The slab was cut from the crystal, at r²SCAN+rVV10's lattice, as a stoichiometric and nonpolar one whose ending the learned potential PET-MAD chose. Both its sides were relaxed in r²SCAN+rVV10 before its lowest atoms were held. For this record DFT relaxed all but the 18 held atoms of the slab's 81 (Pb₂₇F₅₄), in a periodic cell of 12.50 by 12.50 Å at 60° (1.35 nm²) that is 27.5 Å high.", "dft": "Plane-wave PAW DFT in our DFT code, with a cutoff of 570 eV (around which the plane waves fade out), the Γ point alone, Gaussian smearing of 0.02 eV and a dipole correction. Each gas is one molecule in a box, at the same cutoff. Structures were converged on r²SCAN+rVV10's own forces, to 0.03 eV/Å unless a doubt says otherwise, by our optimiser, in which a learned potential only chooses the next point. Each energy is then a single point with a search for lower electronic states, magnetic ones included. The values in HSE06-D3(BJ), rev-vdW-DF2, RPBE and ωB97M-V are such single points on r²SCAN+rVV10's structures, and not those methods' own minima or saddles. RPBE has no dispersion term, so can put a state that dispersion binds, as it does a large adsorbed molecule, far too high.", "search": "Each changed surface was searched with the potential PET-MAD-S 1.6, learned from r²SCAN without spin, with D3(BJ) added, in 144 to 528 relaxations from random starts, short hot dynamics, ligands placed anew and hops of anions. Only forms in which every ligand is whole and bonded to the reacting atom, and no other metal atom has moved by over 1.6 Å, were counted. Those counts include a deeper search, from new starts and with more moves of anions, for the surface with 2 NMe₂ on its Pb atom and 2 F fewer and the surface without its Pb atom and 2 F. The vacancy was also searched without the limit on moves, which gained 0.1 eV at most. Molecules' shapes and spins were searched with the learned potential OrbMol-v2. DFT relaxed the lowest one or few of each, and its own lowest is given. A lower form may exist.", "crystal": "The bulk crystal is PbF₂ in the space group Fm-3m, relaxed in r²SCAN+rVV10, with a 6×6×6 mesh of k-points."}, "known_errors": ["This sort missed our check against the temperatures at which chlorosilanes and TiCl₄ begin to etch fluoride powders, which tests only an order. Over 17 cases, the energy of an atom's whole removal from one flat face in r²SCAN+rVV10 put 28 of 38 like pairs (74%) in the measured order, where the mark was 75% and chance gives 50%. Those cases rest on seven slabs, and no other ligand or sort of surface was tested.", "A search with twice the effort and another seed led DFT to a form of one of the changed surfaces over 0.1 eV lower in 11 of 46 repeated cases (by up to 1.33 eV). Those repeats were made without any deeper search. On halides, slabs with 1.5 to 2.1 times the atoms changed 12 cases' energies by 0.076 eV on average (2.1% of their mean size), and by at most 0.22. VASP, on the same structures and where it found the same total moments, changed 26 cases' energies by 0.035 eV on average (1.3% of their mean size), and by at most 0.18. A finer k-mesh changed 24 cases' energies by 0.007 eV on average (0.2% of their mean size), and by at most 0.08.", "With two or more ligands on the atom, one search alone can miss a far lower form. ", "Molecules and crystals passed our check of the changes between like cases, against measured or tabulated enthalpies, which include the vibrations that these energies lack. r²SCAN+rVV10's mean errors, with their shares of the enthalpies' mean size, were 0.17 eV (5%) for 19 sublimations of halides, 0.10 eV (9%) for 13 gaseous dimers and adducts, 0.31 eV (33%) for 9 gas reactions that each exchange two to four F for Cl (half of it from InF₃ alone) and 0.33 eV (35%) for 4 reactions that form gaseous acetylacetonates. In the first two groups its values mostly lie above the enthalpies. On r²SCAN+rVV10's structures the four shares were 4, 8, 50 and 52% in HSE06-D3(BJ); 11, 10, 39 and 46% in rev-vdW-DF2; 43, 42, 41 and 53% in RPBE; 4, 5, 35 and 24% in ωB97M-V.", "Energies are electronic ones, extrapolated to no smearing, with no zero-point, thermal or entropy terms and no spin–orbit coupling. They hold for this slab and coverage, and the slab's size wasn't varied for this case.", "These are differences between minima. No barrier was calculated, nor any decomposition of the ligands, and each gas is the one written molecule, though some would condense or form larger ones."], "doubts": ["Some of these results are doubtful; see the notes after them."], "values": [{"quantity": "energy to take up the last ligand from its acid", "definition": "[the surface with 1 NMe₂ on its Pb atom and 1 F fewer] + HNMe₂ → [the surface with 2 NMe₂ on its Pb atom and 2 F fewer] + HF", "eV": {"r²SCAN+rVV10": 1.24, "HSE06-D3(BJ)": 1.21, "rev-vdW-DF2": 1.43, "RPBE": 2.07, "ωB97M-V": 1.29}, "agreement": "The 4 methods with dispersion agree on the sign, and span 0.22 eV, or 18% of r²SCAN+rVV10's value. RPBE, without dispersion, has the same sign as r²SCAN+rVV10."}, {"quantity": "energy for the atom to leave with its ligands", "definition": "[the surface with 2 NMe₂ on its Pb atom and 2 F fewer] → [the surface without its Pb atom and 2 F] + Pb(NMe₂)₂", "eV": {"r²SCAN+rVV10": 1.84, "HSE06-D3(BJ)": 2.11, "rev-vdW-DF2": 1.81, "RPBE": 0.5, "ωB97M-V": 1.82}, "agreement": "The 4 methods with dispersion agree on the sign, and span 0.30 eV, or 16% of r²SCAN+rVV10's value. RPBE, without dispersion, has the same sign as r²SCAN+rVV10."}, {"quantity": "energy for the atom to leave as its plain halide", "definition": "[the starting surface] → [the surface without its Pb atom and 2 F] + PbF₂", "eV": {"r²SCAN+rVV10": 2.88, "HSE06-D3(BJ)": 3.24, "rev-vdW-DF2": 3.33, "RPBE": 2.96, "ωB97M-V": 2.92}, "agreement": "The 4 methods with dispersion agree on the sign, and span 0.45 eV, or 16% of r²SCAN+rVV10's value. RPBE, without dispersion, has the same sign as r²SCAN+rVV10."}, {"quantity": "energy of the whole removal from this site", "definition": "[the starting surface] + 2 HNMe₂ → [the surface without its Pb atom and 2 F] + Pb(NMe₂)₂ + 2 HF", "eV": {"r²SCAN+rVV10": 4.58, "HSE06-D3(BJ)": 4.83, "rev-vdW-DF2": 4.96, "RPBE": 4.91, "ωB97M-V": 4.69}, "agreement": "The 4 methods with dispersion agree on the sign, and span 0.38 eV, or 8% of r²SCAN+rVV10's value. RPBE, without dispersion, has the same sign as r²SCAN+rVV10."}, {"quantity": "energy of the whole removal from the bulk crystal", "definition": "[one Pb atom's share of the bulk crystal] + 2 HNMe₂ → Pb(NMe₂)₂ + 2 HF", "eV": {"r²SCAN+rVV10": 4.31, "HSE06-D3(BJ)": 4.09, "rev-vdW-DF2": 3.94, "RPBE": 3.38, "ωB97M-V": 4.32}, "agreement": "The 4 methods with dispersion agree on the sign, and span 0.38 eV, or 9% of r²SCAN+rVV10's value. RPBE, without dispersion, has the same sign as r²SCAN+rVV10."}, {"quantity": "energy to take up the last ligand from another reagent", "definition": "[the surface with 1 NMe₂ on its Pb atom and 1 F fewer] + Ga(NMe₂)₃ → [the surface with 2 NMe₂ on its Pb atom and 2 F fewer] + GaF(NMe₂)₂", "eV": {"r²SCAN+rVV10": 0.5, "HSE06-D3(BJ)": 0.53, "rev-vdW-DF2": 0.74, "RPBE": 1.16, "ωB97M-V": 0.59}, "agreement": "The 4 methods with dispersion agree on the sign, and span 0.24 eV, or 48% of r²SCAN+rVV10's value. RPBE, without dispersion, has the same sign as r²SCAN+rVV10."}, {"quantity": "energy of the whole removal from this site by that reagent", "definition": "[the starting surface] + 2 Ga(NMe₂)₃ → [the surface without its Pb atom and 2 F] + Pb(NMe₂)₂ + 2 GaF(NMe₂)₂", "eV": {"r²SCAN+rVV10": 3.11, "HSE06-D3(BJ)": 3.47, "rev-vdW-DF2": 3.58, "RPBE": 3.09, "ωB97M-V": 3.29}, "agreement": "The 4 methods with dispersion agree on the sign, and span 0.47 eV, or 15% of r²SCAN+rVV10's value. RPBE, without dispersion, has the same sign as r²SCAN+rVV10."}], "notes": ["With 2 NMe₂, 2 of the surface's own F have gone to new sites, and that state's energy includes this, on which the methods can differ much."], "states": {"about": "All of these are r²SCAN+rVV10's, unless a key names another method. An atom's number is its place in the cell, and a bonded neighbour is any atom within about 1.3 times the sum of the covalent radii. A slab's gap and edges are those of the whole thin slab at its k-points, surface states and underside included, so they aren't the material's own. Where a molecule has no bound empty level, its LUMO is a state of its box. The dipole is the whole cell's, and is positive where its positive end is on top. Numbers differ from state to state. Positions are those of the reacting atom, its ligands and their bonded neighbours, or of the atoms around a vacancy, with the vacuum along +z.", "each": [{"state": "the starting surface", "formula": "Pb₂₇F₅₄", "bonded_neighbours_Å": {"Pb26": "F46 2.46, F64 2.48, F66 2.49, F72 2.50, F51 2.57, F37 2.57, F59 2.57"}, "bonds_that_tie_it_to_the_surface_Å": {"Pb26": [2.46, 2.48, 2.49, 2.5, 2.57, 2.57, 2.57]}, "bader_charges_e": {"Pb26": 1.61}, "gap_eV": {"r²SCAN+rVV10": 4.77, "HSE06-D3(BJ)": 5.63}, "band_edges_from_the_vacuum_eV": {"r²SCAN+rVV10": {"highest_filled": -6.68, "lowest_empty": -1.91}, "HSE06-D3(BJ)": {"highest_filled": -7.22, "lowest_empty": -1.59}}, "dipole_e_Å": 0.02, "positions_Å": "Pb26 4.16 7.22 13.39; F37 2.08 8.42 12.50; F46 4.16 7.21 10.93; F51 6.25 8.42 12.49; F59 4.17 4.81 12.49; F64 4.16 9.62 14.04; F66 2.08 6.01 14.03; F72 6.25 6.01 14.04"}, {"state": "the surface with 1 NMe₂ on its Pb atom and 1 F fewer", "formula": "Pb₂₇C₂H₆NF₅₃", "other_starts_relaxed_by_dft_lie_higher_by_eV": [0.11, 0.11], "bonded_neighbours_Å": {"Pb26": "F51 2.30, F71 2.36, F64 2.41, N81 2.42"}, "bonds_that_tie_it_to_the_surface_Å": {"Pb26": [2.3, 2.36, 2.41]}, "ligands'_bonds_to_metal_atoms_Å": ["NMe₂: N81–Pb20 2.51, N81–Pb26 2.42"], "rise_from_its_starting_place_Å": 0.16, "bader_charges_e": {"Pb26": 1.45, "N81": -1.15, "sum over the ligands": -0.56}, "gap_eV": {"r²SCAN+rVV10": 3.11, "HSE06-D3(BJ)": 3.8}, "dipole_e_Å": 0.25}, {"state": "the surface with 2 NMe₂ on its Pb atom and 2 F fewer", "formula": "Pb₂₇C₄H₁₂N₂F₅₂", "other_starts_relaxed_by_dft_lie_higher_by_eV": [0.36, 0.36, 0.36], "bonded_neighbours_Å": {"Pb26": "F63 2.32, N80 2.50, N89 2.50"}, "bonds_that_tie_it_to_the_surface_Å": {"Pb26": [2.32]}, "ligands'_bonds_to_metal_atoms_Å": ["NMe₂: N80–Pb20 2.44, N80–Pb26 2.50", "NMe₂: N89–Pb22 2.44, N89–Pb26 2.50"], "rise_from_its_starting_place_Å": 0.22, "bader_charges_e": {"Pb26": 1.43, "N80": -1.15, "N89": -1.15, "sum over the ligands": -1.14}, "gap_eV": {"r²SCAN+rVV10": 3.01, "HSE06-D3(BJ)": 3.68}, "band_edges_from_the_vacuum_eV": {"r²SCAN+rVV10": {"highest_filled": -4.72, "lowest_empty": -1.7}, "HSE06-D3(BJ)": {"highest_filled": -5.17, "lowest_empty": -1.5}}, "dipole_e_Å": 0.43, "positions_Å": "Pb20 7.85 7.25 13.56; Pb22 0.48 7.25 13.56; Pb26 4.16 7.46 13.61; F63 4.16 9.74 14.02; N80 6.07 7.35 15.22; C81 6.05 6.09 15.95; C82 6.24 8.43 16.18; H83 5.70 5.28 15.30; H84 5.36 6.12 16.81; H85 7.03 5.79 16.35; H86 6.21 9.40 15.69; H87 7.20 8.37 16.72; H88 5.45 8.42 16.94; N89 2.26 7.35 15.23; C90 2.10 8.44 16.18; C91 2.27 6.10 15.96; H92 2.15 9.41 15.69; H93 2.89 8.42 16.95; H94 1.13 8.40 16.72; H95 1.29 5.82 16.38; H96 2.97 6.12 16.81; H97 2.59 5.28 15.31"}, {"state": "HNMe₂", "formula": "C₂H₇N", "bonded_neighbours_Å": {"H1": "N2 1.01"}, "bader_charges_e": {"H1": 0.34, "N2": -1.03}}, {"state": "HF", "formula": "HF", "bonded_neighbours_Å": {"H1": "F2 0.92"}, "bader_charges_e": {"H1": 0.72, "F2": -0.72}}, {"state": "the surface without its Pb atom and 2 F", "formula": "Pb₂₆F₅₂", "other_starts_relaxed_by_dft_lie_higher_by_eV": [0.0, 0.25, 0.3, 0.65], "bonded_neighbours_Å": {"F50": "Pb20 2.33, Pb26 2.54, Pb12 2.54", "F45": "Pb12 2.37, Pb16 2.39, Pb5 2.52", "F58": "Pb25 2.28, Pb16 2.54, Pb19 2.54", "F63": "Pb26 2.42, Pb24 2.44", "Pb12": "F45 2.37, F35 2.44, F46 2.49, F50 2.54, F53 2.55, F48 2.58", "Pb26": "F53 2.32, F63 2.42, F42 2.43, F28 2.47, F50 2.54", "Pb16": "F45 2.39, F47 2.47, F58 2.54, F33 2.54, F48 2.55, F57 2.61", "Pb19": "F60 2.29, F57 2.37, F69 2.42, F62 2.50, F67 2.51, F58 2.54"}, "gap_eV": {"r²SCAN+rVV10": 4.49, "HSE06-D3(BJ)": 5.12}, "dipole_e_Å": 0.52, "positions_Å": "Pb12 6.17 8.35 10.04; Pb16 4.12 4.87 10.03; Pb19 6.11 3.58 13.36; Pb26 6.07 10.81 13.14; F45 4.17 7.19 10.60; F50 6.45 8.37 12.56; F58 3.92 4.55 12.54; F63 3.94 10.31 12.09"}, {"state": "Pb(NMe₂)₂", "formula": "PbC₄H₁₂N₂", "bonded_neighbours_Å": {"Pb1": "N11 2.15, N2 2.15"}, "bader_charges_e": {"Pb1": 0.98, "N2": -1.18, "N11": -1.18}, "homo_lumo_gap_eV": {"r²SCAN+rVV10": 2.44, "HSE06-D3(BJ)": 3.11}, "positions_Å": "Pb1 7.82 8.96 10.16; N2 9.89 8.71 10.69; C3 10.24 8.61 12.09; C4 11.04 8.68 9.83; H5 9.36 8.71 12.72; H6 10.96 9.39 12.38; H7 10.71 7.64 12.33; H8 10.76 8.91 8.80; H9 11.78 9.44 10.15; H10 11.56 7.71 9.84; N11 7.97 8.26 8.13; C12 8.95 7.36 7.56; C13 6.96 8.64 7.18; H14 9.61 6.97 8.34; H15 9.57 7.84 6.79; H16 8.45 6.50 7.08; H17 6.19 9.26 7.65; H18 6.46 7.77 6.73; H19 7.38 9.23 6.34"}, {"state": "PbF₂", "formula": "PbF₂", "bonded_neighbours_Å": {"Pb1": "F2 2.04, F3 2.04"}, "bader_charges_e": {"Pb1": 1.42, "F3": -0.71}}, {"state": "Ga(NMe₂)₃", "formula": "GaC₆H₁₈N₃", "bonded_neighbours_Å": {"Ga1": "N11 1.81, N20 1.81, N2 1.81"}, "bader_charges_e": {"Ga1": 1.65, "N20": -1.27}}, {"state": "GaF(NMe₂)₂", "formula": "GaC₄H₁₂N₂F", "bonded_neighbours_Å": {"Ga1": "F2 1.76, N3 1.79, N12 1.79"}, "bader_charges_e": {"Ga1": 1.75, "F2": -0.75, "N12": -1.28}}]}, "notes_on_the_results": {"doubts": ["With a first anionic ligand this site rebuilds locally, which in three cases gained only 0.1 to 0.2 eV in r²SCAN+rVV10. The other methods probably differ mostly over that, and not over the exchange. The vacancy rebuilds likewise.", "Against the bulk crystal the vacancy costs 0.27 eV in r²SCAN+rVV10 but 0.74 in HSE06-D3(BJ), so its form may be peculiar to the former."]}, "run_times": ["r²SCAN+rVV10 relaxation in our DFT code, with the learned potential PET-MAD choosing the steps, 18 runs (78 to 97 atoms): 27 to 289 s each on 16 vCPUs (AMD EPYC, Intel Xeon).", "r²SCAN+rVV10 single point in our DFT code, with a search for lower electronic states, 18 runs (78 to 97 atoms): 44 to 162 s each on 16 vCPUs (AMD EPYC, AMD EPYC 9755, Intel Xeon, Intel Xeon 6975P-C).", "search for low forms with the learned potential PET-MAD and D3(BJ), 7 runs (78 to 97 atoms): 832 to 4,477 s each on 16 vCPUs (AMD EPYC, Intel Xeon).", "search for low forms with the learned potential PET-MAD and D3(BJ) (81 atoms): 1,565 s on 32 vCPUs (AMD EPYC).", "rev-vdW-DF2 single point in our DFT code, with a search for lower electronic states, 5 runs (78 to 97 atoms): 28 to 126 s each on 16 vCPUs (AMD EPYC, AMD EPYC 9755, Intel Xeon).", "RPBE single point in our DFT code, with a search for lower electronic states, 5 runs (78 to 97 atoms): 20 to 105 s each on 16 vCPUs (AMD EPYC, AMD EPYC 9755, Intel Xeon).", "HSE06-D3(BJ) single point in our DFT code, with a search for lower electronic states (81 atoms): 15 s on one H200.", "ωB97M-V single point in our DFT code, with a search for lower electronic states (81 atoms): 24 s on one H200.", "HSE06-D3(BJ) single point in our DFT code, with a search for lower electronic states, 2 runs (89 to 97 atoms): 18 s each on one H100.", "ωB97M-V single point in our DFT code, with a search for lower electronic states, 2 runs (89 to 97 atoms): 34 to 40 s each on one H100.", "search for a molecule's low forms with the learned potential OrbMol-v2, 6 runs (2 to 28 atoms): 13 to 105 s each on 8 vCPUs (AMD EPYC, Intel Xeon).", "r²SCAN+rVV10 relaxation of a molecule in our DFT code, with the learned potential OrbMol-v2 choosing the steps, 6 runs (2 to 28 atoms): 12 to 56 s each on 16 vCPUs (AMD EPYC, Intel Xeon).", "r²SCAN+rVV10 single point of a molecule in our DFT code, with a search for lower electronic states, 4 runs (2 to 19 atoms): 32 to 143 s each on 8 vCPUs (AMD EPYC, Intel Xeon).", "rev-vdW-DF2 single point of a molecule in our DFT code, with a search for lower electronic states, 4 runs (2 to 19 atoms): 18 to 91 s each on 8 vCPUs (AMD EPYC, Intel Xeon).", "RPBE single point of a molecule in our DFT code, with a search for lower electronic states, 4 runs (2 to 19 atoms): 9 to 63 s each on 8 vCPUs (AMD EPYC, Intel Xeon).", "HSE06-D3(BJ) single point of a molecule in our DFT code, with a search for lower electronic states, 3 runs (2 to 10 atoms): 19 to 29 s each on 8 vCPUs (AMD EPYC).", "ωB97M-V single point of a molecule in our DFT code, with a search for lower electronic states, 3 runs (2 to 10 atoms): 59 to 83 s each on 8 vCPUs (AMD EPYC).", "HSE06-D3(BJ) single point in our DFT code, with a search for lower electronic states, 2 runs (78 atoms): 215 to 240 s each on 16 vCPUs (AMD EPYC, Intel Xeon).", "ωB97M-V single point in our DFT code, with a search for lower electronic states, 2 runs (78 atoms): 527 to 696 s each on 16 vCPUs (AMD EPYC).", "HSE06-D3(BJ) single point of a molecule in our DFT code, with a search for lower electronic states (19 atoms): 13 s on one H100.", "ωB97M-V single point of a molecule in our DFT code, with a search for lower electronic states (19 atoms): 20 s on one H100.", "r²SCAN+rVV10 single point of a molecule in our DFT code, with a search for lower electronic states, 2 runs (20 to 28 atoms): 36 to 44 s each on 16 vCPUs (AMD EPYC).", "rev-vdW-DF2 single point of a molecule in our DFT code, with a search for lower electronic states, 2 runs (20 to 28 atoms): 24 s each on 16 vCPUs (AMD EPYC).", "RPBE single point of a molecule in our DFT code, with a search for lower electronic states, 2 runs (20 to 28 atoms): 15 to 16 s each on 16 vCPUs (AMD EPYC).", "HSE06-D3(BJ) single point of a molecule in our DFT code, with a search for lower electronic states, 2 runs (20 to 28 atoms): 13 to 15 s each on one H200.", "ωB97M-V single point of a molecule in our DFT code, with a search for lower electronic states, 2 runs (20 to 28 atoms): 17 to 29 s each on one H200.", "r²SCAN+rVV10 single point of the bulk crystal in our DFT code, with a search for lower electronic states (3 atoms): 4 s on 16 vCPUs (AMD EPYC).", "rev-vdW-DF2 single point of the bulk crystal in our DFT code, with a search for lower electronic states (3 atoms): 3 s on 16 vCPUs (AMD EPYC).", "RPBE single point of the bulk crystal in our DFT code, with a search for lower electronic states (3 atoms): 3 s on 16 vCPUs (AMD EPYC).", "HSE06-D3(BJ) single point of the bulk crystal in our DFT code, with a search for lower electronic states (3 atoms): 36 s on 16 vCPUs (AMD EPYC).", "ωB97M-V single point of the bulk crystal in our DFT code, with a search for lower electronic states (3 atoms): 15 s on one H200."]}